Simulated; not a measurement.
{"formula": "Ta2C", "space_group": "P-31m", "property": "optical response and colour of a metal", "method": {"name": "r²SCAN", "program": "dft", "known_error": "In our tests on 21 metals, its reflectance near 633 nm missed the measured one by 4 percentage points in the median, but by 19 to 28 in copper, TiN and AuAl₂, and in an earlier test by 38 in VN."}, "notes": ["The spectrum is that of independent particles, without local fields or spin–orbit coupling. The free electrons' damping isn't calculated, but taken as 0.1 eV. The transitions between bands are smeared by 0.1 eV, and their lifetimes, which would smooth peaks and dips, are left out.", "A reflectance is a flat surface's at normal incidence, and the colour is that of its mirror reflection in daylight. They and ε are means over polarisations. The film is free-standing and has that mean ε, and the sunlight is AM1.5G. The sphere is far smaller than the wavelength, and a value for a range is a mean over photon energy.", "The lowest plasmon is taken as the first energy at which ε₁ rises through zero with an ε₂ under 2, or under 5 if that zero is sharp. The strongest peak of energy loss can lie far higher. Over 8 eV ε₁ often grazes zero, so the plasmon can be many eV wide, and another zero could have counted. Its energy hasn't been tested against measurement."], "structure": {"cell": {"a": 5.405, "c": 4.906}, "sites": [["Ta", "6k", 0.338, 0, 0.2472], ["C", "1a", 0, 0, 0], ["C", "2d", "1/3", "2/3", 0.5]], "relaxed_in": "r²SCAN", "starting_structure": "a calculated one from the Alexandria database"}, "values": {"unscreened_plasma_energy_of_free_electrons_eV": 3.54, "least_unscreened_plasma_energy_over_polarisations_eV": 3.26, "polarisation_of_plasmon_and_onset": "along c", "lowest_plasmon_eV": 22.77, "interband_onset_eV": null, "reflectance_percent": {"450 nm": 49, "550 nm": 49, "633 nm": 49, "650 nm": 49}, "permittivity_at_633_nm": {"ε1": 6.7, "ε2": 19}, "interband_ε2": {"0.5 eV": 54, "0.75 eV": 35, "1 eV": 26, "1.25 eV": 23, "1.5 eV": 22, "2 eV": 19, "3 eV": 16, "5 eV": 11}, "colour_CIELAB": {"L*": 76, "a*": -2, "b*": 0, "C*": 2}, "sunlight_absorbed_by_an_opaque_piece_percent": 47, "daylight_through_a_10_nm_film_percent": 22, "width_of_hyperbolic_range_eV": 0.0, "absorption_of_a_small_sphere_in_water_um2_per_um3": {"400 to 700 nm": 12, "700 to 1350 nm": 5.4}, "mean_interband_ε2_from_800_to_2500_nm": 30}, "ground_state": {"method": "r²SCAN", "program": "dft", "energy_above_hull_meV_per_atom": 61, "magnetic_order": "none"}, "notes_on_the_results": {"notes": ["The free electrons' plasma energy is 3.54 eV (3.3 across c and 4.0 along c). The plasmon is given for light polarised along c, where the crystal conducts best. That polarisation's ε₁ first rises through zero at 1.43 eV, but with an ε₂ of 19 that is too damped to count as a plasmon. The lowest zero that is sharp, or has little loss, is the plasmon at 22.77 eV.", "For light polarised along c, the ε₂ of the transitions between bands is already over 1 at 0.3 eV, the lowest energy that is looked at, so no onset is given. A clear window, in which it stays under 1 just above the plasmon, is looked for only where the plasmon lies under 5 eV.", "At 633 nm, depending on the polarisation, it reflects 50% across c and 46% along c, a contrast of 3 points by the unrounded values.", "The absorption of a small sphere of it in water has no strong, clear peak between 0.5 and 5 eV, but rises to 43 μm² per μm³ by 5 eV. The sphere's plasmon needs ε₁ near −3.5 and a small ε₂.", "From 4.75 eV to 5.40 eV, ε₁ is negative for one polarisation and positive for another, and that is the widest of several such stretches. But to count as hyperbolic it has to be larger in size than ε₂ in both, and no such range is 0.05 eV wide. Within that stretch it comes nearest at 4.84 eV, where ε is 1.4 + 12i across c and −0.84 + 11i along c.", "The remaining notes are on the crystal's structure and ground state.", "The crystal lies 61 meV per atom above another structure of this formula, a measured one (COD 8101059) in space group P-3m1."]}, "run_times": {"this_property": ["r²SCAN single point with independent-particle optics (9 atoms, 576 k-points, 69 empty bands): 11 min on 4 vCPUs (AMD EPYC)."]}}